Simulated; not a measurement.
{"formula": "Sr3As", "space_group": "R-3m", "property": "electric field gradients and quadrupole couplings", "method": {"name": "r²SCAN+rVV10", "program": "dft", "known_error": "These runs use the DFT code's usual PAW data, as the ground state did."}, "notes": ["The gradients are for atoms at rest. Vzz is the tensor's principal value of largest size. A coupling is the size of eQVzz/h, for the isotope's tabulated quadrupole moment Q (Stone, IAEA, INDC(NDS)-0833, 2021). A site's number counts its element's sites in the structure's order.", "The gradients are those of the magnetic state, whose order, uneven filling of the orbitals or slight distortion can give a site a gradient or an asymmetry that the structure's symmetry forbids. Where it makes a site's atoms differ, the largest is given. An NQR line leaves out the hyperfine field of that order, which would split it."], "caution": "Some of these results are doubtful; see the notes after them.", "values": {"sites": {"Sr1": {"Vzz_1e21_V_per_m2": 0.3, "asymmetry": 0.0, "isotope": "87Sr", "quadrupole_coupling_size_MHz": 2.2, "highest_NQR_line_MHz": 0.366}, "Sr2": {"Vzz_1e21_V_per_m2": 1.55, "asymmetry": 0.0, "isotope": "87Sr", "quadrupole_coupling_size_MHz": 11.5, "highest_NQR_line_MHz": 1.91}, "As": {"Vzz_1e21_V_per_m2": 5.92, "asymmetry": 0.0, "Vzz_axis": "along c", "isotope": "75As", "quadrupole_coupling_size_MHz": 44.6, "highest_NQR_line_MHz": 22.3}}}, "structure": {"cell": {"a": 4.509, "c": 32.516}, "sites": [["Sr", "3a", 0, 0, 0], ["Sr", "6c", 0, 0, 0.2159], ["As", "3b", 0, 0, 0.5]], "relaxed_in": "r²SCAN+rVV10", "starting_structure": "a calculated one from the Alexandria database"}, "ground_state": {"method": "r²SCAN+rVV10", "program": "dft", "energy_above_hull_meV_per_atom": 108, "magnetic_order": "ferromagnetic", "kind_of_order_is_decided_in_this_method": false}, "notes_on_the_results": {"notes": ["At Sr1 and Sr2, a coarser mesh of k-points may change the gradient by up to a quarter, or by 0.04 × 10²¹ V/m² where it is small.", "The remaining notes are on the crystal's structure and ground state.", "The magnetic order is undecided, since no order with opposed spins was tried. DFT often gives a metal weak moments that the real one lacks, so this one's may not be real."]}, "run_times": {"this_property": ["r²SCAN+rVV10 single point with electric field gradients (4 atoms, 6,272 k-points, spin-polarised): 65 s on 16 vCPUs (Intel Xeon).", "r²SCAN+rVV10 single point with electric field gradients on a coarser k-mesh as a check (4 atoms, 2,700 k-points, spin-polarised): 3.0 min on 4 vCPUs (Intel Xeon).", "Together these used 29 vCPU-minutes."]}}